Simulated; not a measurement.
{"formula": "PbSO3", "space_group": "P2_1/m", "property": "electronic permittivity and Born charges", "method": {"name": "HSE06 perturbation theory, with the ions held, on the structure from r²SCAN", "program": "dft", "known_error": "In our tests of HSE06 on 19 crystals without moments, the electronic permittivity was typically 2% from the measured one, and at worst 35% too low."}, "notes": ["The indices and the reflectance, at normal incidence, hold well below the gap and above the vibrations, and the polarisability is by Clausius and Mossotti's relation. A single permittivity is a mean over directions, and the single index and the reflectance follow from the mean electronic permittivity. The principal indices are listed lowest first, and the birefringence is their spread.", "Tensors have x along a and y in the plane of a and b, and a Born tensor is that of the atom at its site's listed position, with a row for each direction of the field. An element's sites are numbered in the structure's order.", "The structure's stability wasn't tested in HSE06.", "The values leave out spin–orbit coupling.", "The remaining notes are on the crystal's structure and ground state.", "The gap in r²SCAN is typically 20 to 30% too narrow, by our tests.", "With spin–orbit coupling a gap in r²SCAN is usually too narrow, so it needn't be nearer the real one than the gap without."], "values": {"electronic_permittivity": 3.96, "refractive_index": 1.99, "principal_refractive_indices": [1.975, 1.983, 2.013], "birefringence": 0.038, "reflectance_below_the_gap": 0.11, "electronic_polarisability_Å3_per_formula_unit": 8.74, "electronic_permittivity_tensor": [[3.96, 0, 0.05], [0, 3.9, 0], [0.05, 0, 4.03]], "born_charges_e": [{"site": "Pb", "mean": 3.52, "tensor": [[3.66, 0, 0.07], [0, 3.38, 0], [0.04, 0, 3.52]]}, {"site": "S", "mean": 2.61, "tensor": [[2.56, 0, 0.94], [0, 3.24, 0], [1.1, 0, 2.05]]}, {"site": "O1", "mean": -2.02, "tensor": [[-2.89, 0, -0.34], [0, -1.7, 0], [-0.83, 0, -1.48]]}, {"site": "O2", "mean": -2.06, "tensor": [[-1.66, -0.49, -0.33], [-0.29, -2.46, -0.69], [-0.15, -0.26, -2.04]]}]}, "structure": {"cell": {"a": 4.514, "b": 5.345, "c": 6.351, "beta": 105.86}, "sites": [["Pb", "2e", 0.1439, 0.25, 0.2777], ["S", "2e", 0.412, 0.25, 0.8262], ["O", "2e", 0.7625, 0.25, 0.8665], ["O", "4f", 0.301, 0.0243, 0.6743]], "relaxed_in": "r²SCAN", "starting_structure": "a measured one from the Crystallography Open Database"}, "measured": ["The measured refractive index is about 2.052, for sodium light, a mean of the three principal indices, by immersion in liquids, on natural crystals (Paar et al., Mineralogical Magazine, 1984).", "The measured refractive index is about 2.04, for light polarised along b, for sodium light, on a natural crystal (Paar et al., Mineralogical Magazine, 1984). In this crystal's measurements, a, b and c should be those of about 4.50, 5.33 and 6.41 Å. They haven't been renamed to suit the calculated cell, which may name its axes otherwise, as may the papers.", "An index that is measured with visible or near-infrared light lies above its long-wavelength limit, and the more so the nearer the light is to the gap."], "ground_state": {"method": "r²SCAN", "program": "dft", "energy_above_hull_meV_per_atom": 100, "magnetic_order": "none"}, "run_times": {"this_property": ["HSE06 single point (10 atoms, 24 k-points): 5 s on 16 vCPUs (AMD EPYC).", "HSE06 DFPT permittivity and Born charges with their ground state (10 atoms, 24 k-points, further k-points of its own for the field's response): 52 s on 16 vCPUs (Intel Xeon).", "Together these used 15 vCPU-minutes."]}}